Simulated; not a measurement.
{"formula": "Zr3Fe5Co3Al", "space_group": "R3m", "property": "magnetocrystalline anisotropy and orbital moments", "method": {"name": "r²SCAN with spin–orbit coupling, in the projected form, by second variation, summed by tetrahedra, without the spins' canting", "program": "dft", "known_error": "On 20 ferromagnetic metals in our tests, given their measured structures and orders, it had the measured easy direction for 16 and the anisotropy constant within a factor of two for 10, but another order can reverse its sign. r²SCAN has no unique form for spins that can tilt. On 60 random magnets with small cells, in the DFT code but with smearing, older PAW data and coarser k-meshes, the spin–orbit part in its multicollinear form, which we trust less, differed from the projected form's by a median of 21%, and had the other sign for 6."}, "notes": ["The anisotropy is for 0 K, and includes the dipolar energy. We haven't tested the orbital moments against measurements.", "An element's sites are numbered as they come in the structure.", "The remaining notes are on the crystal's structure and ground state.", "r²SCAN puts the magnetic metals Cr, Fe and Co too low in energy beside many of their compounds, so one that has been made can seem unstable, most of all where that element is among its competing phases.", "r²SCAN can give a metal moments that are too large, or that the real one lacks, and can choose the wrong order."], "structure": {"cell": {"a": 4.929, "c": 23.99}, "sites": [["Zr", "3a", 0, 0, 0], ["Zr", "3a", 0, 0, 0.125], ["Zr", "3a", 0, 0, 0.5052], ["Fe", "3a", 0, 0, 0.3154], ["Fe", "3a", 0, 0, 0.8126], ["Fe", "9b", 0.1666, 0.8334, 0.8983], ["Co", "9b", 0.168, 0.832, 0.3964], ["Al", "3a", 0, 0, 0.628]], "relaxed_in": "r²SCAN", "starting_structure": "a calculated one, made by putting other elements into a structure from the Materials Project or the Crystallography Open Database and relaxing it with the learned potential PET-OMat"}, "values": {"anisotropy_constant_MJ_per_m3": -0.48, "anisotropy_energy_meV_per_magnetic_atom": -0.063, "easy_plane_at_right_angles_to": "c", "direction_is_clear_of_the_k_point_error": true, "field_that_turns_it_out_of_the_plane_T": 1.3, "spin_magnetisation_T": 0.9, "orbital_moments_μB": {"spins along c": {"Zr1": -0.02, "Zr2": -0.016, "Zr3": -0.022, "Fe1": 0.045, "Fe2": 0.05, "Fe3": 0.047, "Co": 0.07, "Al": -0.003}, "spins along a": {"Zr1": -0.021, "Zr2": -0.019, "Zr3": -0.022, "Fe1": 0.051, "Fe2": 0.05, "Fe3": 0.048, "Co": 0.079, "Al": -0.003}}}, "ground_state": {"method": "r²SCAN", "program": "dft", "energy_above_hull_meV_per_atom": 84, "magnetic_order": "ferrimagnetic"}, "notes_on_the_results": {"notes": ["Spin–orbit coupling is added to the collinear state by second variation. In r²SCAN the spin moments within atomic spheres are Zr1 −0.51, Zr2 −0.54, Zr3 −0.60, Fe1 2.53, Fe2 2.55, Fe3 2.42, Co 1.51, Al −0.10 μB. The magnetic atoms are taken to be those of Fe1, Fe2, Fe3 and Co.", "The spins lie in the plane at right angles to c. Along c they cost 0.063 meV per magnetic atom more, so K = −0.48 MJ/m³, to within about 0.03 from the k-points and how they are summed.", "In meV per magnetic atom, the energy along a less that along c is made of −0.063 from spin–orbit coupling in second variation with smearing, −0.006 from removing the smearing and +0.005 from the dipolar fields between the atoms (without a sample's shape). Half the change in each element's spin–orbit energy is Zr +0.001, Fe −0.039, Co −0.023, Al +0.000. That splits what two elements cause together equally between them, and would add up to the first part if second order were exact.", "Orbital moments are means over a site's atoms, projected on orthogonalised (Löwdin) atomic orbitals, in second variation, and positive where parallel to the atom's spin.", "As a magnet it has no easy axis, and so no magnetic hardness.", "The dipolar part is summed over the spin density of the run without spin–orbit coupling. It leaves out each atom's field on itself, taking an atom to be all the points that lie nearest to it.", "In its projected form, r²SCAN sees the spin density only along the direction that is being tested, so a tilt of the spins away from that direction has no exchange field. Symmetry lets the spins cant when they lie along some of these directions. The projected form leaves out the energy of that canting, which can exceed the whole anisotropy, and reverse its sign.", "The finest k-mesh has 2,048 points. The directions' energies are summed on it by tetrahedra, which have no smearing but converge more slowly with the k-mesh. The density, the spin and orbital moments and the elements' shares have a Gaussian smearing of 0.1 eV. The PAW data and the cutoff, of 561 eV, are the defaults of the DFT code."]}, "run_times": {"this_property": ["r²SCAN single point (12 atoms, 256 k-points, spin-polarised): 54 s on 4 vCPUs (Intel Xeon).", "NumPy and SciPy, dipolar sum over the spin density: 8 s on 4 vCPUs (Intel Xeon).", "r²SCAN single point with force-theorem magnetic anisotropy, continued from the converged state (12 atoms, 256 k-points, 2,048-point k-mesh for the non-self-consistent bands, spin-polarised): 9.6 min on 4 vCPUs (Intel Xeon).", "Together these used 43 vCPU-minutes."]}}